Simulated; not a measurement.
{"formula": "Sr2WN3", "space_group": "P-1", "property": "electric field gradients and quadrupole couplings", "method": {"name": "r²SCAN", "program": "dft", "known_error": "In our tests on 74 crystals, 83 quadrupole couplings of various elements lay typically 10% from the measured ones, and within 25% four times in five, though small ones can be far off."}, "notes": ["The gradients are for atoms at rest. Vzz is the tensor's principal value of largest size. A coupling is the size of eQVzz/h, for the isotope's tabulated quadrupole moment Q (Stone, IAEA, INDC(NDS)-0833, 2021). A site's number counts its element's sites in the structure's order.", "Spin–orbit coupling is left out, which can move the gradients at and beside W. In our tests it moved some heavy elements' by next to nothing, and Bi's in Bi₂Se₃ by over half.", "We haven't compared a gradient at W with measurement, so the known error doesn't cover it.", "The remaining notes are on the crystal's structure and ground state.", "The gap in r²SCAN is typically 20 to 30% too narrow, by our tests."], "caution": "Some of these results are doubtful; see the notes after them.", "structure": {"cell": {"a": 5.939, "b": 6.154, "c": 6.884, "alpha": 72.69, "beta": 68.51, "gamma": 63.92}, "sites": [["Sr", "2i", 0.0822, 0.1923, 0.1815], ["Sr", "2i", 0.3457, 0.5648, 0.2892], ["W", "2i", 0.3482, 0.0629, 0.6935], ["N", "2i", 0.0988, 0.3662, 0.7548], ["N", "2i", 0.3129, 0.9036, 0.4917], ["N", "2i", 0.4106, 0.829, 0.9239]], "relaxed_in": "r²SCAN", "starting_structure": "a guess, made by putting other elements into another crystal's structure, and relaxing or resizing it with learned potentials"}, "values": {"sites": {"Sr1": {"Vzz_1e21_V_per_m2": 3.44, "asymmetry": 0.89, "isotope": "87Sr", "quadrupole_coupling_size_MHz": 25.3, "highest_NQR_line_MHz": 3.94}, "Sr2": {"Vzz_1e21_V_per_m2": -3.14, "asymmetry": 0.94, "isotope": "87Sr", "quadrupole_coupling_size_MHz": 23.2, "highest_NQR_line_MHz": 3.57}, "W": {"Vzz_1e21_V_per_m2": -23.3, "asymmetry": 0.65}, "N1": {"Vzz_1e21_V_per_m2": -3.54, "asymmetry": 0.78, "Vzz_axis": "towards a neighbouring W", "isotope": "14N", "quadrupole_coupling_size_MHz": 1.75, "highest_NQR_line_MHz": 1.65}, "N2": {"Vzz_1e21_V_per_m2": -1.9, "asymmetry": 0.79, "Vzz_axis": "at 50° to its shortest bond (to W)", "isotope": "14N", "quadrupole_coupling_size_MHz": 0.938, "highest_NQR_line_MHz": 0.888}, "N3": {"Vzz_1e21_V_per_m2": -3.3, "asymmetry": 0.82, "Vzz_axis": "towards a neighbouring W", "isotope": "14N", "quadrupole_coupling_size_MHz": 1.63, "highest_NQR_line_MHz": 1.56}}}, "ground_state": {"method": "r²SCAN", "program": "dft", "energy_above_hull_meV_per_atom": 31, "magnetic_order": "none"}, "notes_on_the_results": {"notes": ["By Löwdin's projections, N1's p orbital along the axis of Vzz holds 1.42 electrons, and the two across it 1.37 each on average; N2's p orbital along the axis of Vzz holds 1.42 electrons, and the two across it 1.37 each on average; N3's p orbital along the axis of Vzz holds 1.40 electrons, and the two across it 1.36 each on average. These counts move charge from anions to cations, so they compare only between sites with like neighbours, and to about 0.03 electron. In our tests an imbalance of under 0.2 electron followed the gradient poorly.", "Where the asymmetry is near 1, Vzz's sign and axis say little."]}, "run_times": {"this_property": ["r²SCAN single point with electric field gradients (12 atoms, 210 k-points): 10 s on 16 vCPUs (AMD EPYC).", "r²SCAN single point (12 atoms, 210 k-points): 12 s on 16 vCPUs (AMD EPYC).", "Together these used 5.9 vCPU-minutes."]}}